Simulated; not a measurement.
{"formula": "Ba5(BO3)3F", "space_group": "Pnma", "property": "relaxed structure and ground state", "method": {"name": "MS2", "program": "VASP 6.6.1", "in_general": "The crystal is relaxed with density functional theory in VASP, a plane-wave PAW code, using MS2, a meta-GGA functional, with spin. DFT starts from a learned potential's guess (PET-MAD or PET-OMat) where that lies near the starting structure, and from the starting structure too where the guess goes far. A few collinear magnetic orders are tried wherever a moment survives, and the relaxation keeps the starting symmetry unless such an order lowers it. All this is at 0 K, for perfectly ordered crystals, without zero-point energy, spin–orbit coupling, a Hubbard U or long-range dispersion forces. VASP gives the energies, forces and stresses, and our own optimiser moves the atoms and the cell, with the stress corrected for the finite cutoff. In our tests, runs on one structure settled in states up to 0.17 eV per atom apart, and volumes were up to 8% too small."}, "values": {"volume_Å3_per_atom": 16.13, "density_g_per_cm3": 5.04, "formation_energy_eV_per_atom": -2.972, "band_gap_eV": 4.43, "least_direct_gap_eV": 4.43, "magnetic_order": "none"}, "structure": {"cell": {"a": 7.636, "b": 14.813, "c": 10.27}, "sites": [["Ba", "4c", 0.2135, 0.25, 0.0208], ["Ba", "8d", 0.0247, 0.6105, 0.2534], ["Ba", "8d", 0.2497, 0.1191, 0.3743], ["B", "4c", 0.2231, 0.25, 0.6145], ["B", "8d", 0.1983, 0.0403, 0.0607], ["O", "4c", 0.0694, 0.25, 0.5446], ["O", "4c", 0.2203, 0.25, 0.7497], ["O", "4c", 0.3822, 0.25, 0.5512], ["O", "8d", 0.0933, 0.0899, 0.1439], ["O", "8d", 0.2227, 0.0377, 0.6054], ["O", "8d", 0.2246, 0.068, 0.9333], ["F", "4c", 0.3922, 0.25, 0.2358]], "relaxed_in": "MS2", "starting_structure": "a measured one from the Crystallography Open Database", "before_relaxation": {"space_group": "Pnma", "cell": {"a": 7.608, "b": 14.83, "c": 10.287}, "sites": [["Ba", "4c", 0.2123, 0.25, 0.0207], ["Ba", "8d", 0.0262, 0.6101, 0.2517], ["Ba", "8d", 0.2441, 0.1195, 0.3737], ["B", "4c", 0.2194, 0.25, 0.6147], ["B", "8d", 0.1996, 0.0407, 0.0597], ["O", "4c", 0.0654, 0.25, 0.5461], ["O", "4c", 0.2187, 0.25, 0.7494], ["O", "4c", 0.3794, 0.25, 0.5507], ["O", "8d", 0.0919, 0.0884, 0.1428], ["O", "8d", 0.2193, 0.0373, 0.6052], ["O", "8d", 0.2265, 0.0685, 0.9336], ["F", "4c", 0.3984, 0.25, 0.2351]]}}, "measured": ["Measured at an unlisted temperature: a = 7.608 Å, b = 14.830 Å and c = 10.287 Å (Rashchenko et al., Journal of Applied Crystallography, 2013; COD 2300387). The relaxed volume is 0.1% larger. In the measured cell, the relaxed fractional coordinates put every atom within 0.05 Å of its measured place."], "notes_on_the_results": {"notes": ["Relaxed Ba₅(BO₃)₃F: space group Pnma, 72 atoms in the primitive cell, 16.13 Å³ per atom, 5.04 g/cm³", "Neighbours: Ba1 has 1 F at 2.60 Å and 7 O at 2.64 to 2.84 Å [1 more F at 3.50 Å]. Ba2 has 9 O at 2.61 to 3.22 Å. Ba3 has 2 F at 2.64 and 3.53 Å and 6 O at 2.67 to 2.95 Å [1 more O at 3.62 Å]. B1 and B2 have 3 O at 1.38 to 1.39 Å. O1, O2 and O3 have 1 B at 1.38 to 1.39 Å and 5 Ba at 2.64 to 3.01 Å. O4 has 1 B at 1.38 Å and 4 Ba (3 at 2.67 to 2.84 and 1 at 3.22 Å). O5 has 1 B at 1.38 Å and 3 Ba (1 at 2.61, 1 at 2.67 and 1 at 2.68 Å). O6 has 1 B at 1.39 Å and 4 Ba (1 at 2.73, 1 at 2.77 and 2 at 2.84 Å). F has 6 Ba (3 at 2.60 to 2.64 and 3 at 3.50 to 3.53 Å). The shortest Ba–B distance is 3.07 Å and Ba–Ba 3.82 Å.", "Formation energy: −2.972 eV per atom, from bcc Ba (space group Im-3m), α-rhombohedral B (space group R-3m), O₂ molecules and F₂ molecules.", "Magnetism: no moments survive from a start with parallel spins.", "Band gap (MS2): 4.43 eV, direct, at Γ."]}, "run_times": {"this_calculation": ["The learned potential PET-MAD, first guess at the structure, which DFT may not use (72 atoms): 19 s on 4 vCPUs (AMD EPYC).", "VASP, MS2 single point, 2 runs (72 atoms): 25 min (4 k-points, spin-polarised, light settings) and 38 min (16 k-points) on 16 vCPUs (AMD EPYC).", "The learned potential PET-OMat, finite-difference Hessian to precondition DFT's relaxation (72 atoms): 19 s on 4 vCPUs (AMD EPYC).", "VASP, MS2 relaxation (72 atoms, 4 k-points, 5 steps): 52 min on 16 vCPUs (AMD EPYC).", "VASP, MS2 single point with band energies (72 atoms, 12 k-points, bands at 32 k-points): 76 min on 16 vCPUs (AMD EPYC).", "Together these used 51 vCPU-hours."]}}